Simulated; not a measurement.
{"film": "amorphous In–Ga oxide (In:Ga = 2:1)", "defect": "one H in an oxygen vacancy", "method": "Plane-wave PAW DFT in VASP 6.6.1, with the potentials In_d, Ga_d_GW, Zn, O and H, at 450 eV, in a periodic amorphous cell of about 72 metal atoms, made self-consistent at the one k-point (¼, ¼, ¼). Each run begins with a rough one in PBEsol, which in a charged cell gives a BRMIX warning, as it starts from neutral atoms. Every run is a single point at a structure that r²SCAN relaxed in our DFT code, in a cell that a learned potential had quenched. A defect's structure is a minimum from a search about one site. It needn't be the lowest there, nor its charge the stable one. The cell has one defect for about 100 O, and a uniform background cancels any charge. Its O are matched to the perfect film's by the least movement, which also names any vacant site, and a distance from the defect is from the nearest of that site and its H. r²SCAN and LAK are meta-GGAs, and HSE06 is a screened hybrid. A shift is a core electron's binding energy, as XPS sees it, less its element's mean in the perfect cell. An initial-state shift has no hole, and is that of the depth of r²SCAN's 1s level, for the metals too. A shift with the hole comes from the cost in total energy of taking an electron from one atom's O 1s, In 3d, Ga 2p or Zn 2p shell and out of the cell, while the valence electrons relax, without spin, and the atoms and the other core electrons are held. That cost less the 1s level's depth is set against its mean over eight O, or two atoms of that metal, drawn at random from the perfect cell, and the difference is added to the initial-state shift. A defect's cell is aligned with the perfect one on the levels of the half of the atoms that lie furthest from the defect. The atoms described are any hydroxyl's O, the nearest metal to any H on metal and, where electrons are trapped, the nearby metal or pair of metals whose spheres gain most s electrons in r²SCAN. Beside an H, those must also match the metals that hold the electrons in our DFT code. If that leaves no O or no metal, the most changed one is added, which is that within 4 Å whose 1s level the defect moves most, up or down. In, Ga and Zn count as bonded to O within 2.65, 2.35 and 2.5 Å, and to H within 2.45, 2.2 and 2.25, and H to O within 1.3.", "film's_making": "The film is modelled by 8 cubic, periodic and stoichiometric cells of 180 atoms, with no surface and no hydrogen of their own. A learned potential cooled each from a melt, at 10 K/ps from 1,900 to 700 K, at no pressure. r²SCAN relaxed the cells to zero pressure, though a cube keeps a shear stress of about 1 GPa, and aged them: it put a vacancy (neutral, and +2) or a proton at each O, or a hydride beside each metal atom, relaxed, undid that and relaxed again, and kept any form that was over 0.04 eV lower with no O–O or metal–metal bond. A wider search can still find lower ones. A sputtered or ALD film isn't made so, and its structure may differ.", "known_errors": "An initial-state shift can have the wrong sign beside a defect: in our first 450 or so defects, r²SCAN's hole added 0.4 to 1.0 eV at a hydroxyl, and took 0.3 to 1.0 eV from a metal with trapped electrons, 0.2 ± 0.1 from a hydride's metal and 0.1 ± 0.2 from an O beside a vacancy. Beside a charged defect that was alone, with no free carriers, the shifts would be roughly 0.2 eV higher for each positive charge and lower for each negative one, which can be 100% of them, and that isn't added. The few drawn atoms leave the zero of the shifts with a hole unsure by about 0.04 eV, or 8% of a shift of 0.5 eV. In five defects' cells, a cutoff of 600 eV or four k-points moved r²SCAN's shifts by at most 0.01 eV, or 2% of their mean size. Between gases, such shifts were within about 5% of those of PySCF with all electrons, though each metal had only two or three gases. No larger cell was tried, and no second code has repeated a film.", "lab_check": "Against hydroxyls' measured O 1s shifts in eight crystalline hydroxides and oxyhydroxides, r²SCAN's were 14% (0.16 eV) off on average, mostly too small, which passes our bar of 25%. LAK's and HSE06's were 12% off. In amorphous InGaZnO₄, ZnGa₂O₄ and ZnAl₂O₄, seven separations of O 1s from a metal's line, less the same in that metal's own oxide, were 92% (0.23 eV) off in r²SCAN, which misses that bar, though the sources themselves scatter by 0.1 to 0.3 eV. The shifts of metal–metal bonds in GaSe and InSe had the right sign and were 33% too small, but are too few for a test. No shift at a vacancy or a hydride was checked.", "series": "XPS shifts: single H atoms in oxygen vacancies in amorphous In–Ga oxide (In:Ga = 2:1)", "cell": {"name": "cell 3, site 81", "atoms_with_no_defect": "In48 Ga24 O108", "side_Å": 13.19, "film's_density_g/cm³": 6.44}, "charge": "+1", "hydrogen_is": "H on metal", "metals_about_the_vacant_site_in_the_perfect_film": "In2Ga2", "atoms_within_4_Å_of_the_defect_or_described_below,_by_their_numbers_in_this_cell,_xyz_in_Å": "the vacant site: 0.28 0.14 -0.27; H 179: 0.00 0.00 0.00; Ga 58: -1.53 0.12 -0.24; Ga 54: 1.27 0.26 2.11; O 151: 0.03 -1.01 2.50; In 7: 2.48 1.47 -1.14; O 119: 2.57 -0.51 -1.59; O 86: -1.80 0.46 -2.07; O 178: -2.18 1.41 1.02; O 131: 1.43 -2.41 0.40; O 87: 2.82 0.15 1.12; O 88: 0.80 2.03 -2.43; O 102: 0.87 2.04 1.93; O 95: -2.72 -1.28 0.08; Ga 69: -0.98 2.48 2.08; Ga 67: 0.60 -2.74 2.01; O 72: 0.38 -0.65 -3.67; Ga 64: -0.50 1.21 -3.51; In 3: 3.48 -1.59 0.02; In 19: 0.66 -3.40 -1.17; O 129: -0.77 3.83 0.80", "about_this_form": ["The film doesn't go back once this defect is undone, so its changes include a lasting rearrangement."], "atoms": [{"line": "O 1s of atom 119", "is": "the most changed O within 4 Å", "neighbours_(and_how_many_O_each_metal_has)": "In at 2.03 Å (6 O), In at 2.07 Å (5 O), In at 2.15 Å (6 O)", "from_the_defect_Å": 2.72, "in_the_perfect_film": "In at 2.06 Å (5 O), In at 2.15 Å (6 O), In at 2.20 Å (6 O), In at 2.36 Å (6 O)", "moved_from_there_Å": 0.23, "initial-state_shift_in_r²SCAN_eV": -0.38, "of_which_the_change_from_the_perfect_film_eV": -0.72, "shift_with_the_hole_eV": {"r²SCAN": -0.36, "LAK": -0.38, "HSE06": -0.37}}, {"line": "Ga 2p of atom 58", "is": "the nearest metal to an H on metal", "neighbours": "O at 1.87, 1.88 and 1.91 Å; H at 1.55 Å; nearest metal Ga at 3.17 Å", "from_the_defect_Å": 1.56, "in_the_perfect_film": "O at 1.84, 1.86, 1.87 and 1.87 Å; nearest metal Ga at 3.11 Å", "moved_from_there_Å": 0.12, "initial-state_shift_in_r²SCAN_eV": 0.27, "of_which_the_change_from_the_perfect_film_eV": -0.23, "shift_with_the_hole_eV": {"r²SCAN": 0.27, "LAK": 0.24, "HSE06": 0.29}}], "other_atoms_within_4_Å": {"columns": "the atom (and its neighbours), its distance from the defect in Å, its initial-state shift in r²SCAN, and the change in that from the perfect film, in eV", "rows": ["Ga 54 (4 O) 2.47 0.43 0.14", "O 151 (Ga3) 2.70 0.49 -0.09", "In 7 (6 O, was 5 O) 2.72 0.45 -0.06", "O 86 (Ga3) 2.76 0.37 -0.05", "O 178 (Ga3) 2.78 0.72 -0.17", "O 131 (In2Ga) 2.84 0.13 0.12", "O 87 (In3Ga, was In2Ga) 2.90 0.46 0.02", "O 88 (In2Ga) 2.92 -0.29 -0.03", "O 102 (In2Ga2, was InGa2) 2.94 0.38 0.04", "O 95 (In2Ga) 3.01 0.27 -0.01", "Ga 69 (5 O) 3.38 -0.12 -0.04", "Ga 67 (4 O) 3.45 -0.17 -0.07", "O 72 (In2Ga2, was In3Ga2) 3.50 -0.07 -0.19", "Ga 64 (6 O) 3.50 -0.14 0.16", "In 3 (6 O) 3.65 -0.38 -0.15", "In 19 (5 O, was 6 O) 3.65 0.26 0.00", "O 129 (In2Ga) 3.98 -0.45 0.26"]}, "initial-state_shifts_in_r²SCAN_of_the_cell's_107_O": {"mean_change_from_the_perfect_film_of_the_11_within_4_Å_eV": -0.07, "greatest_eV": {"here": 1.1, "at_the_same_sites_in_the_perfect_film": 1.18}, "number_over_+0.8_eV": {"here": 1, "at_the_same_sites_in_the_perfect_film": 3}}, "rough_addition_to_the_shifts_beside_the_defect_if_it_were_alone,_with_no_background_or_free_carriers,_as_a_point_charge_in_the_film's_calculated_static_permittivity_eV": 0.17, "mean_seconds_for_one_hole_on_16_vCPUs,_with_the_last_two_starting_from_r²SCAN's_orbitals": {"the start in PBEsol": 254, "r²SCAN": 416, "LAK": 553, "HSE06": 2214}, "run_times": ["r²SCAN ground state, with core levels and field gradients, in VASP, 2 runs (180 atoms): 724 to 1,109 s each on 16 vCPUs (AMD EPYC).", "single points with a core hole in r²SCAN, then LAK, then HSE06, in VASP, 2 runs (180 atoms): 2,871 to 4,007 s each on 16 vCPUs (AMD EPYC, Intel Xeon).", "LAK ground state, with core levels and field gradients, in VASP (180 atoms): 852 s on 16 vCPUs (AMD EPYC).", "HSE06 ground state, with core levels and field gradients, in VASP (180 atoms): 3,326 s on 16 vCPUs (Intel Xeon)."]}